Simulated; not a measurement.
{"formula": "Cs5AuO2(CO3)", "space_group": "Pmm2", "property": "relaxed structure and formation energy", "method": {"name": "r²SCAN+rVV10", "program": "dft"}, "notes": ["The values with spin–orbit coupling rest on a further run, with no atom moved. All the others leave it out.", "The hull is built from a list of measured and predicted phases of these elements, in the same method. Most of those were relaxed by a learned potential and then loosely by DFT, which in a few left the potential's cell as it was.", "In our tests the cohesive energies of 22 transition metals missed by 0.4 eV per atom on average, and a compound carries its elements' errors in proportion.", "A label such as Cs1 counts that element's sites, in the structure's order.", "The formation energy is relative to bcc Cs, fcc Au, graphite and O₂ molecules.", "Our list of phases has no other structure of this formula, so none was compared.", "In our tests on compounds of Rh, Ir, Pd, Pt or Au with oxygen or a halogen, the gap in r²SCAN+rVV10 was typically 30 to 50% narrower than HSE06's, which may itself be too wide."], "structure": {"cell": {"a": 5.722, "b": 9.714, "c": 5.867}, "sites": [["Cs", "1a", 0, 0, 0], ["Cs", "2g", 0, 0.2606, 0.476], ["Cs", "2h", 0.5, 0.2723, 0.946], ["Au", "1b", 0, 0.5, 0.9815], ["C", "1c", 0.5, 0, 0.4951], ["O", "1c", 0.5, 0, 0.7162], ["O", "2g", 0, 0.2939, 0.9832], ["O", "2h", 0.5, 0.1158, 0.3855]], "relaxed_in": "r²SCAN+rVV10", "before_relaxation": {"source": "a calculated one, made by putting other elements into a structure from the Materials Project or the Crystallography Open Database and relaxing it with the learned potential PET-OMat", "space_group": "Pmm2", "cell": {"a": 5.915, "b": 9.864, "c": 6.04}, "sites": [["Cs", "1a", 0, 0, 0], ["Cs", "2g", 0, 0.2686, 0.4868], ["Cs", "2h", 0.5, 0.2673, 0.9883], ["Au", "1b", 0, 0.5, 0.9825], ["C", "1c", 0.5, 0, 0.5333], ["O", "1c", 0.5, 0, 0.7508], ["O", "2g", 0, 0.2948, 0.9825], ["O", "2h", 0.5, 0.1154, 0.4261]]}}, "values": {"formation_energy_eV_per_atom": -1.499, "energy_above_hull_meV_per_atom": 62, "cohesive_energy_eV_per_atom": 3.97, "band_gap_eV": 1.18, "gap_is_direct": false, "least_direct_gap_eV": 1.23, "density_g_per_cm3": 4.86, "volume_Å3_per_atom": 27.17, "magnetic_order": "none", "formation_energy_with_spin_orbit_eV_per_atom": -1.5, "band_gap_with_spin_orbit_eV": 1.11, "least_direct_gap_with_spin_orbit_eV": 1.2, "dimensions_of_bonding": 3, "is_polar": true, "nearest_neighbours_Å": {"C–O": 1.3, "Au–O": 2.0, "Cs–O": 2.86}, "neighbours": {"Cs1": "8 O (2 at 2.86, 2 at 3.31 and 4 at 3.82 Å, the nearest two 176° apart) and 2 Cs at 3.77 Å", "Cs2": "4 O (1 at 2.91, 1 at 2.99 and 2 at 3.23 Å) [CsO₄, with angles of 83, 102, 125 and 167°]", "Cs3": "5 O (4 at 2.88 to 2.99 and 1 at 3.62 Å) and 2 Au at 3.62 Å", "Au": "2 O at 2.00 Å (179° apart)", "C": "3 O at 1.30 Å", "O1": "1 C at 1.30 Å and 4 Cs (2 at 2.97 and 2 at 3.31 Å)", "O2": "1 Au at 2.00 Å and 5 Cs at 2.86 to 2.99 Å", "O3": "1 C at 1.30 Å and 6 Cs (3 at 2.99 to 3.23 and 3 at 3.62 to 3.82 Å)"}, "shortest_distances_of_other_pairs_Å": {"Cs–C": 3.74}, "lowest_mixture_of_other_formulas": [{"formula": "Cs3AuO2", "space_group": "P2_1/c", "share_of_atoms": 0.5, "formation_energy_eV_per_atom": -1.183, "structure_is_from": "the Materials Project"}, {"formula": "Cs2CO3", "space_group": "P2_1/c", "share_of_atoms": 0.5, "formation_energy_eV_per_atom": -1.94, "structure_is_from": "the Materials Project"}], "energy_above_that_mixture_meV_per_atom": 62}, "notes_on_the_results": {"notes": ["DFT reaches this structure both by itself and after a learned potential has taken the relaxation's first steps. No distortion of lower symmetry was looked for, except any that an order of spins or orbitals brings, so the crystal may be unstable against one.", "No moments survive from a start with parallel spins.", "The band gap is indirect, from the zone-boundary point k = (0, 0.5, 0) to the zone-boundary point k = (0, 0, 0.5). The least direct gap lies at the zone-boundary point k = (0, 0, 0.5). Here k is in the reciprocal axes of the conventional cell."], "on_the_method": {"known_error": "On compounds with a large volume per atom in our tests, it missed measured formation enthalpies by 0.06 eV per atom and volumes by 1.7% on average. Its competing phases and elements may have used any of our builds. Put on one zero, their energies agreed within 0.13 meV per atom in nine of ten, but about one magnetic run in fifty ended in another state."}}, "run_times": {"relaxation_and_ground_state": ["The learned potential PET-MAD, first guess at the structure, which DFT may not use (12 atoms): 17 s on 4 vCPUs (AMD EPYC).", "r²SCAN+rVV10 single point, 4 runs (12 atoms): from 8 s (18 k-points) to 32 s (36 k-points, spin-polarised) on 4 vCPUs (Intel Xeon), summing to 96 s.", "r²SCAN+rVV10 relaxation (12 atoms, 36 k-points, 6 steps): 10 s on 16 vCPUs (Intel Xeon).", "r²SCAN+rVV10 relaxation (12 atoms, 18 k-points, 6 steps): 28 s on 4 vCPUs (Intel Xeon).", "r²SCAN+rVV10 single point with band energies (12 atoms, 36 k-points, bands at 67 k-points): 14 s on 16 vCPUs (Intel Xeon).", "r²SCAN+rVV10 single point with band energies, 2 runs (12 atoms, 36 k-points): 19 s (bands at 23 k-points) and 27 s (bands at 13 k-points) on 4 vCPUs (Intel Xeon).", "r²SCAN+rVV10+SOC single point with band energies (12 atoms, 18 k-points, bands at 13 k-points): 28 s on 16 vCPUs (Intel Xeon).", "Together these used 26 vCPU-minutes."]}}